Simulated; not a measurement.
{"formula": "Sr2AgIn4Al3", "space_group": "P-4m2", "property": "plasma frequency and Fermi velocity", "method": {"name": "r²SCAN", "program": "The DFT code and BoltzTraP2 26.3.1", "known_error": "In our tests on 28 metals, its plasma frequencies missed the measured ones by 13% in the median and were mostly too high, most of all in the magnets Fe and FeSn, at 1.7 and 2.6 times the measured."}, "notes": ["BoltzTraP2 interpolated the bands from 3696 irreducible k-points. The sums over the Fermi surface are at 300 K, without spin–orbit coupling. The plasma frequency is Drude's, unscreened. All electrons are taken to have one mean free path λ, which isn't calculated. Correlations that make electrons heavier are left out."], "values": {"plasma_frequency_eV": 4.17, "rms_fermi_velocity_1e5_m_per_s": 7.53, "resistivity_times_mean_free_path_1e-16_ohm_m2": 22.6, "lowest_plasma_frequency_eV": 2.21, "highest_plasma_frequency_eV": 4.86, "resistivity_times_mean_free_path_along_best_axis_1e-16_ohm_m2": 17.1, "resistivity_times_mean_free_path_along_worst_axis_1e-16_ohm_m2": 64.3}, "structure": {"cell": {"a": 4.619, "c": 11.811}, "sites": [["Sr", "2g", 0, 0.5, 0.2457], ["Ag", "1a", 0, 0, 0], ["In", "1c", 0.5, 0.5, 0.5], ["In", "1d", 0, 0, 0.5], ["In", "2g", 0, 0.5, 0.8669], ["Al", "1b", 0.5, 0.5, 0], ["Al", "2g", 0, 0.5, 0.6394]], "relaxed_in": "r²SCAN", "starting_structure": "a calculated one from the Alexandria database"}, "ground_state": {"method": "r²SCAN", "program": "dft", "energy_above_hull_meV_per_atom": 53, "magnetic_order": "none"}, "notes_on_the_results": {"notes": ["The plasma frequency is 4.86 eV in the ab plane and 2.21 along c, with a root mean square of 4.17. On their own k-mesh, these sums have 0.30 states per eV and atom at the Fermi level.", "The resistivity times λ is 17.1 × 10⁻¹⁶ Ω m² in the ab plane and 64.3 along c, with a harmonic mean of 22.6."]}, "run_times": {"this_property": ["r²SCAN single point with band energies (10 atoms, 196 k-points, bands at 40 k-points): 24 s on 4 vCPUs (AMD EPYC).", "r²SCAN single point with band energies, 11 runs (10 atoms, 196 k-points): from 8 s (bands at 92 k-points) to 69 s (bands at 1,848 k-points) on 16 vCPUs (AMD EPYC), summing to 5.4 min.", "BoltzTraP2, band interpolation and Boltzmann transport, 5 runs (10 atoms, 4 bands): from 4 s (40 irreducible k-points) to 14 s (1,350 irreducible k-points) on 4 vCPUs (Intel Xeon), summing to 36 s.", "BoltzTraP2, band interpolation and Boltzmann transport (10 atoms, 4 bands, 3,696 irreducible k-points): 80 s on 32 vCPUs (AMD EPYC).", "Together these used 2.2 vCPU-hours."]}}